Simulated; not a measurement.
{"formula": "Ti6CrFe5", "space_group": "Immm", "property": "Bader charges", "method": {"name": "r²SCAN, with Bader's analysis of the density", "program": "our DFT code", "known_error": "In our tests on over 100 crystals, our DFT code's and VASP's mean charges of an element differed by 0.01 e in the median, and by about 0.3 e at most, in perchlorates, where our DFT code's match a calculation with all the electrons."}, "notes": ["Sites are numbered by element in the order of the structure's list, and are given only where an element's atoms differ by 0.05 e or more.", "A Bader charge is not an oxidation state: in a salt it's usually smaller, and in an alloy it also counts how the atoms share the space.", "Our own script averages the atoms' charges, and gives any maximum of the density on a bond between two like atoms of a non-metal or metalloid to those atoms.", "Electrons between the atoms, as in an electride, count as an atom's unless the density has a maximum there.", "The remaining notes are on the crystal's structure and ground state.", "r²SCAN puts the magnetic metals Cr, Fe and Co too low in energy beside many of their compounds, so one that has been made can seem unstable, most of all where that element is among its competing phases.", "r²SCAN can give a metal moments that are too large, or that the real one lacks, and can choose the wrong order."], "structure": {"cell": {"a": 4.246, "b": 6.026, "c": 12.749}, "sites": [["Ti", "4g", 0, 0.2584, 0], ["Ti", "8l", 0, 0.2458, 0.3303], ["Cr", "2b", 0, 0.5, 0.5], ["Fe", "2c", 0.5, 0.5, 0], ["Fe", "4i", 0, 0, 0.1614], ["Fe", "4j", 0.5, 0, 0.3314]], "relaxed_in": "r²SCAN", "starting_structure": "a calculated one from the Alexandria database"}, "values": {"mean_charges_e": {"Ti": 1.18, "Cr": -0.55, "Fe": -1.31}, "charges_of_unlike_sites_e": {"Fe1": -1.35, "Fe2": -1.33, "Fe3": -1.27}, "mean_basin_volumes_Å3": {"Ti": 10.3, "Cr": 15.8, "Fe": 17.2}}, "ground_state": {"method": "r²SCAN", "program": "our DFT code", "energy_above_hull_meV_per_atom": 33, "magnetic_order": "ferrimagnetic"}, "run_times": {"this_property": ["Our DFT code, r²SCAN single point with Bader charges (12 atoms, 540 k-points, spin-polarised): 40 s on 16 vCPUs (AMD EPYC)."]}}